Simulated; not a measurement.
{"formula": "Ti7P4", "space_group": "C2/m", "property": "magnetic moments under pressure", "method": {"name": "r²SCAN, from cells of slightly less and more volume with the shape and atoms relaxed, at 0 K", "program": "dft", "known_error": "In our tests of r²SCAN on three strongly magnetic metals, the net moment's fall with pressure was within 12% of the measured one in two of them, but three times too small in YFe₂, and in 29 crystals whose d ln m/d ln V was 1 or more, another meta-GGA found no magnetic order in half, and typically differed by a factor of two in the rest."}, "caution": "The crystal's structure or ground state is in some doubt; see the notes after the results.", "values": {"log_moment_slope_with_log_volume": null, "hydrostatic_bulk_modulus_GPa": 159}, "structure": {"cell": {"a": 14.6, "b": 3.398, "c": 13.604, "beta": 104.76}, "sites": [["Ti", "2a", 0, 0, 0], ["Ti", "2d", 0, 0.5, 0.5], ["Ti", "4i", 0.0036, 0, 0.6631], ["Ti", "4i", 0.179, 0, 0.5416], ["Ti", "4i", 0.1964, 0, 0.3075], ["Ti", "4i", 0.2054, 0, 0.7941], ["Ti", "4i", 0.3396, 0, 0.0317], ["Ti", "4i", 0.4293, 0, 0.8301], ["P", "4i", 0.0616, 0, 0.8498], ["P", "4i", 0.1782, 0, 0.1097], ["P", "4i", 0.3697, 0, 0.3426], ["P", "4i", 0.3728, 0, 0.6042]], "relaxed_in": "r²SCAN", "starting_structure": "a calculated one from the Materials Project"}, "ground_state": {"method": "r²SCAN", "program": "dft", "energy_above_hull_meV_per_atom": 0, "magnetic_order": "ferromagnetic", "kind_of_order_is_decided_in_this_method": false}, "notes_on_the_results": {"notes": ["With 2% less and more volume (steps of 0.02 in ln V), and the shape and atoms relaxed, in the same magnetic order, the pressure changes by +3.32 and −3.05 GPa, which is a bulk modulus of 159 GPa. Each 1% of volume changes a by 0.28%, b by 0.38% and c by 0.35%, and the angles too.", "The moments are too weak for a slope, at 0.042 μB per atom. From the squeezed cell to the stretched one, the integral of the spin density's size is 0.046, 0.042 and 0.039 μB per atom.", "The remaining notes are on the crystal's structure and ground state.", "The magnetic order is undecided, since the lowest states are too close to rank with confidence. DFT often gives a metal weak moments that the real one lacks, so this one's may not be real."]}, "run_times": {"this_property": ["r²SCAN relaxation in a fixed cell, 10 runs (22 atoms, 324 k-points, spin-polarised): from 2.2 min (3 steps) to 4.2 min (4 steps) on 16 vCPUs (AMD EPYC), summing to 31 min."]}}